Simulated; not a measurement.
{"fragment": "NO", "formula": "NO", "face": "Ru(0001)", "about": "Part of a network of reactions for the thermal atomic layer deposition of Ru on itself. The slab was cut from the crystal at rev-vdW-DF2's lattice (a = 2.711, c = 4.276 Å), and is 6.4 Å thick, with its lowest 50% of atoms held. In rev-vdW-DF2's tests of this slab with Cl, CO and an adatom, a finer k-mesh than the energies' moved an energy of adsorption by up to 0.01 eV (0.5%), a wider cell (where the site was the same) by 0.01 eV (0.6%), and more held layers by 0.07 eV (3.3%), where the percentages are of those energies' mean size.", "method": "Plane-wave PAW DFT. rev-vdW-DF2 made the structures and vibrations, from starts that learned potentials proposed, and r²SCAN+rVV10, optB88-vdW and RPBE are single points on those structures. optB88-vdW is close kin to rev-vdW-DF2, so their agreement shows little, and RPBE has no dispersion, so it binds large fragments too weakly. A star marks what is adsorbed. Each fragment is alone in its cell on a clean face, where a film that grows is crowded and rough. Energies are electronic, with no zero-point energy unless they say so. The slab is Ru64, with its lowest 32 atoms held, in a cell of 1.02 nm² by 22.5 Å, with a dipole correction. Its k-mesh is 2×2 shifted for structures and 3×3 shifted for energies, which are extrapolated from a Gaussian smearing of 0.2 eV. Each energy had a search for lower electronic states. rev-vdW-DF2's also tested for a magnet, and the other methods have spin only where it found one. Free molecules and solids were relaxed in rev-vdW-DF2 too, in cells and meshes of their own, and each method has one cutoff for them and the slab. Atoms count as bonded within 1.22 times the sum of their covalent radii plus 0.1 Å, and hollows of different stacking aren't told apart. Wavenumbers are with the slab held still, so by the reduced mass the stretch of a bond to one of its atoms is too low, by up to about half where that atom is much the lighter.", "search": "The learned potential PET-MAD relaxed 40 starts, which were made by docking it at random sites. It then tried 16 changes to the lowest. Another learned potential relaxed 48 more starts. DFT relaxed 5 of the proposed structures.", "known_errors": ["Against 9 binding energies of H, O and small molecules on Ru, Rh and Ir, derived from measurements, the mean absolute error was 0.33 eV (29% of the mean size) in rev-vdW-DF2, 0.49 (43%) in r²SCAN+rVV10, 0.33 (29%) in optB88-vdW and 0.29 (25%) in RPBE. In rev-vdW-DF2, all of them were too strong. RPBE's error is mostly that of NH₃ and two alkanes, which it binds too weakly or not at all. In rev-vdW-DF2, 7 differences between them of over 0.2 eV (0.61 on average) were 25% off, and 100% had the right sign. So rev-vdW-DF2 missed our pass mark (0.2 eV and 25%, with differences under 50% off and 85% right in sign). Trends between faces are barely tested. No measured case had a halogen, a precursor or a large ligand, or was on Mo or a compound.", "A random 75 early fragments were searched again, about three times as hard and from another seed. In rev-vdW-DF2 that found a state over 0.1 eV lower (3% of a mean formation energy) in 6 of them, by at most 0.8 eV. The larger ones among them had had about 50 to 65 starts on PET-MAD, where later ones have 112."], "adsorption_energy_eV": {"reaction": "NO(g) → NO*", "unpaired_electrons_in_the_gas": 1, "rev-vdW-DF2": -2.86, "r²SCAN+rVV10": -2.9, "optB88-vdW": -2.79, "RPBE": -2.18, "range": "0.72 eV, 27% of their mean size (0.11 eV without RPBE)", "signs": "agree"}, "formation_energy_eV": {"reaction": "NH3(g) + H2O(g) → NO* + 2.5 H2(g)", "rev-vdW-DF2": 1.35, "r²SCAN+rVV10": 1.56, "optB88-vdW": 1.3, "RPBE": 1.92, "range": "0.62 eV, 40% of their mean size (0.26 eV without RPBE)", "signs": "agree"}, "desorption": {"about": "Whole, by detailed balance with an ideal gas, assuming that every collision sticks with no barrier, on 15 sites a nm². It may react sooner. The adsorbate's atoms vibrate harmonically on a rigid slab, with imaginary modes and those under 50 cm⁻¹ raised to that, which understates the entropy of what is loosely bound.", "°C": [200, 300, 400], "rev-vdW-DF2_zero_point_change_on_adsorbing_eV": 0.06, "free_energy_of_adsorption_at_10_Pa_eV": {"rev-vdW-DF2": [-1.64, -1.39, -1.14], "r²SCAN+rVV10": [-1.67, -1.42, -1.18], "optB88-vdW": [-1.57, -1.32, -1.07], "RPBE": [-0.95, -0.7, -0.46]}, "log10_rate_constant_per_s": {"rev-vdW-DF2": [-13.3, -8.1, -4.5], "r²SCAN+rVV10": [-13.6, -8.4, -4.7], "optB88-vdW": [-12.5, -7.5, -3.9], "RPBE": [-6.0, -2.1, 0.7], "range": [7.6, 6.3, 5.4], "range_without_RPBE": [1.1, 0.9, 0.8]}}, "in_rev-vdW-DF2": {"bonded": "N to 3 Ru", "bonds_to_the_slab_Å": {"N1–Ru(s)": [2.04, 2.04, 2.04]}, "own_bonds_Å": {"N1–O2": 1.23}, "bader_charge_e": -0.66, "bader_charges_e": {"N1": -0.25, "O2": -0.41}, "work_function_eV": {"clean": 5.3, "with_it": 5.58}, "d_band_centre_of_the_bonded_atoms_when_clean_eV": -1.46, "largest_move_of_a_slab_atom_Å": 0.1, "wavenumbers_cm-1": "141 143 330 384 393 1396", "poses_and_their_eV_above_it_on_the_structures_mesh": [["N to 3 Ru", 0.0], ["N to 3 Ru; O to 1 Ru", 0.12], ["N to 1 Ru", 0.21], ["N to 3 Ru", 0.26]], "structure_Å": "N1 0.00 0.00 1.31; O2 -0.01 0.01 2.54; Ru(s) -1.41 -0.81 0.08; Ru(s) 1.40 -0.81 0.08; Ru(s) 0.00 1.63 0.08"}, "run_times": ["a search for a fragment's poses with the learned potential PET-MAD (66 atoms): 95 s on 16 vCPUs (AMD EPYC).", "relaxations with a learned potential, and not DFT (66 atoms): 4 s on one shared H100.", "rev-vdW-DF2 relaxation of a slab, 6 runs (64 to 66 atoms): 29 to 99 s each on 16 vCPUs (AMD EPYC).", "rev-vdW-DF2 single point on a slab, with a search for lower electronic states, 3 runs (64 to 66 atoms): 16 to 310 s each on 16 vCPUs (AMD EPYC).", "r²SCAN+rVV10 single point on a slab, with a search for lower electronic states, 2 runs (64 to 66 atoms): 98 to 130 s each on 16 vCPUs (AMD EPYC).", "optB88-vdW single point on a slab, with a search for lower electronic states, 2 runs (64 to 66 atoms): 32 to 40 s each on 16 vCPUs (AMD EPYC).", "RPBE single point on a slab, with a search for lower electronic states, 2 runs (64 to 66 atoms): 24 to 28 s each on 16 vCPUs (AMD EPYC).", "rev-vdW-DF2 force constants of an adsorbate by finite differences in the DFT code (66 atoms): 105 s on 16 vCPUs (AMD EPYC)."]}